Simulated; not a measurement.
{"reaction": "[Ga(H₂O)₆]³⁺ + C₃H₄N₂ ⇌ [Ga(C₃H₄N₂)(H₂O)₅]³⁺ + H₂O", "what": "Binding of C₃H₄N₂, to give Ga(III) with 1 × pyrazole, at a net charge of +3", "ligand": {"name": "pyrazole", "as_a_neutral_molecule": "C₃H₄N₂", "SMILES_without_its_movable_protons,_and_with_its_donors_numbered": "c1cc[n-:1][n:2]1"}, "about": "An equilibrium in water at 25 °C and infinite dilution, of the sort that decides what wet etches, cleans and polishes dissolve and keep in solution. A complex here has one central atom, and is given in its lowest form found, with whatever number of bound waters that has. Ions and ligands are crossed to fill series, so many of these species would really precipitate, polymerise or react further, or form too slowly to be seen, and none of that is considered.", "series": ["Binding of C₃H₄N₂, to give M(III) with 1 × pyrazole, at a net charge of +3", "Binding of L, with a charge of 0, to give Ga(III) with 1 × L, at a net charge of +3", "Binding of C₃H₄N₂, to give Ga(III) with n × pyrazole, at a net charge of +3"], "method": {"solvent": "There are two models of the water, both inside a continuum. The fuller one gives each solute 12 explicit outer waters, beyond any that are bound to its centre. The other has no outer waters. The continuum has no hydrogen bonds, and hydrates small or highly charged ions too weakly, so without outer waters a reaction that neutralises charge is often too favourable by many powers of ten.", "structures": "The learned potential OrbMol-v2, with a cheap continuum and corrections from DFT, searched the number of bound waters, the donors, the protons' places, the shape and the conformation. The lowest forms were then relaxed in B3LYP-D4 by PySCF, in C-PCM water with SMD's radii, with def2-SVP on H to F, def2-TZVP on heavier atoms (less the main groups' f functions), and diffuse functions on N, chalcogens and halogens. They were ranked by their free energy in ωB97M-V, the main method, less 8 kJ/mol for each bound water, which is our estimate of its gain from outer waters. The lowest was given outer waters, as were any close second and any likely form with one or two more bound waters, which may last only among outer ones. The lowest of those was then taken, by that method and the potential's vibrations, or by DFT's own where those were in doubt. It's used in every method. The model with no outer waters uses the form from which that cluster was begun, which needn't be its own lowest. Except under its clusters, a species is described below as it is with no outer waters.", "outer_waters": "The learned potential searched about 250 arrangements of the outer waters on that form, and B3LYP-D4 relaxed the whole of the likeliest cluster in which the solute keeps its protons and ligands. Its vibrations are from one-sided differences of DFT's forces, less the potential's estimate of their anharmonic error. A solute X has the chemical potential of X(H₂O)₁₂, less that of (H₂O)₁₂ at a twelfth of the liquid's concentration. One minimum so stands for the liquid's many arrangements. Bound waters may come off as it relaxes, which leaves more than 12 outer ones, and those further ones are subtracted at water's own chemical potential. The solute's conformation isn't searched again among the waters, so it may keep an inner hydrogen bond that they would really open. A free ligand, or an ion with only water's ligands, usually has the mean of two or three independent searches. Any CCSD(T) value with outer waters is ωB97M-V's, plus what CCSD(T) changes in the reaction without them, in which each proton is for this counted as H₃O⁺ less H₂O. There is none if a species has another form among the waters.", "free_energies": "All methods share the terms for nuclear motion: a rigid rotor with B3LYP-D4's unscaled harmonic vibrations, from differences of its forces, with Grimme's free-rotor entropy for modes under about 100 cm⁻¹. Small imaginary wavenumbers, which waters' nearly free turns often give, count as real. The terms include the spin's multiplicity and the symmetry number, which for a complex and its clusters is that of its donors on the nearest ideal polyhedron, halved if it's chiral and its ligand isn't. A linear complex has the whole molecule's, if that is larger. Other forms, conformers and orbital degeneracy aren't counted. Solutes are at 1 mol/L, and water is the pure liquid.", "energies": "Final energies are single points by PySCF, in the def2-TZVPD basis with density fitting, in SMD's continuum of water at 25 °C, with SMD18's radii for Br and I and at least 2 Å for each metal. Elements past Kr have def2's scalar-relativistic core potentials, and there is no other relativity, no spin–orbit coupling and no counterpoise correction. The second continuum is C-PCM, with 1.2 times the van der Waals radii (1.32 Å for H, and at least 2.4 Å for metals) and no surface tensions. The values in a vacuum are on the same structures. There most ions with two or more negative charges don't bind their last electrons, which only the basis holds in. CCSD(T) is a composite estimate of its basis limit in a vacuum, with ωB97M-V's solvation energy added: Hartree–Fock in quadruple zeta, MP2's correlation extrapolated from triple and quadruple zeta (both by PySCF), and Psi4's DLPNO-CCSD(T) less its local MP2 in triple zeta, with its normal cut-offs, but for a tight one on pairs and looser ones on triples. The bases are jun-cc-pV(n+d)Z for H, B to F and Al to Cl, cc-pwCVnZ for the d block, and aug-cc-pwCVnZ less its highest diffuse shell for the heavier p block, with core potentials from Cu on. The d block's outer cores and the heavier p block's d shells are correlated, and other cores are frozen. On 14 small reactions of ours, the local approximation was 0.014 eV (0.6% of their mean size) from canonical CCSD(T) on average, and at most 0.04 eV (3%), and bound every complex a little too weakly.", "water": "With outer waters, a water molecule's chemical potential is the step from (H₂O)₁₂ to (H₂O)₁₃, by the means of about 16 searches of each. Without them, it's that of one molecule in the continuum, at 55.34 mol/L.", "properties": "Charges, spins and Wiberg's bond orders are of ωB97M-V's orbitals in SMD, in intrinsic atomic orbitals that are built on the free atoms' Hartree–Fock orbitals. The frontier levels are that calculation's too, where the lowest empty one is often a diffuse state, and the dipole is about the centre of mass.", "tests": "Of 464 species that were searched again with twice the starts, 13 came out over 14 kJ/mol lower with outer waters, which is 2.5 powers of ten in a constant, and 13 as much higher. The largest fall was 25 kJ/mol. Of 925 searches of outer waters on ions that had several, 1 ended over 25 kJ/mol above their middle one, or the lower of two. Such a stray is left out, but wouldn't be noticed in a complex with a ligand, which nearly always has only one. In 189 reactions with no outer waters, ωB97M-V/def2-QZVPPD was 2.9 kJ/mol from the main method on average (4.2% of their free energies' mean size). In 189 reactions with no outer waters, ωB97M-V by Psi4 was 0.9 kJ/mol from the main method on average (1.3% of their free energies' mean size).", "runs": "The runs below include those on rival forms, whose warnings needn't apply to the forms that are used."}, "results": [{"model": "with 12 outer waters", "equation": "[Ga(H₂O)₆]³⁺ + C₃H₄N₂ ⇌ [Ga(C₃H₄N₂)(H₂O)₅]³⁺ + H₂O", "known_error": "Against 553 binding constants that were measured, or follow from measured constants, ωB97M-V's values with 12 outer waters were 2.5 powers of ten off on average (50% of their mean size), with a mean error of +1.8. The other methods' average misses were: PBE0-D3(BJ) 3.3, r²SCAN-D4 2.9, CCSD(T) 2.5 (on 131). Between like-charged cases that differ only in the ion or the ligand, the 2741 changes were off by 67% of their measured mean size, and 92% of the 1754 of a power of ten or more had the right sign. Within one oxidation state, the 2708 changes were off by 67% of their measured mean size, and 92% of the 1736 of a power of ten or more had the right sign. The check of ωB97M-V, whose marks were 2 powers of ten, 50% and 85%, was missed. For the 270 with a ligand that we class, like this one, as binding by one donor, the mean error was +0.3, with a standard deviation of 1.9. For the 7 with this ion, the mean error was +3.3, with a standard deviation of 3.2. Too few have this case's charges or this ligand to give an error for those.", "scatter": "Independent searches of one solute's outer waters scatter by about 6 kJ/mol, which here is a standard deviation of about 1.3 in the value.", "log₁₀ K of binding": {"ωB97M-V": 2.5, "PBE0-D3(BJ)": 2.5, "r²SCAN-D4": 1.8, "CCSD(T)": 2.7}, "agreement": "The 4 methods agree in sign, and span 0.9, or 36% of ωB97M-V's value. They share the structures and the model of the water, whose errors aren't in that spread."}, {"model": "with no outer waters", "equation": "[Ga(H₂O)₆]³⁺ + C₃H₄N₂ ⇌ [Ga(C₃H₄N₂)(H₂O)₅]³⁺ + H₂O", "known_error": "Against 553 binding constants that were measured, or follow from measured constants, ωB97M-V's values with no outer waters were 9.3 powers of ten off on average (185% of their mean size), with a mean error of +9.3. The other methods' average misses were: PBE0-D3(BJ) 10.0, r²SCAN-D4 10.1, LC-ωPBE-D3(BJ) 10.4, CCSD(T) 9.1 (on 188). Between like-charged cases that differ only in the ion or the ligand, the 2741 changes were off by 121% of their measured mean size, and 93% of the 1754 of a power of ten or more had the right sign. Within one oxidation state, the 2708 changes were off by 120% of their measured mean size, and 93% of the 1736 of a power of ten or more had the right sign. The check of ωB97M-V, whose marks were 2 powers of ten, 50% and 85%, was missed. For the 270 with a ligand that we class, like this one, as binding by one donor, the mean error was +6.9, with a standard deviation of 5.1. For the 7 with this ion, the mean error was +16.2, with a standard deviation of 8.6. Too few have this case's charges or this ligand to give an error for those.", "log₁₀ K of binding": {"ωB97M-V": 3.4, "PBE0-D3(BJ)": 4.0, "r²SCAN-D4": 3.1, "LC-ωPBE-D3(BJ)": 4.5, "CCSD(T)": 3.5}, "agreement": "The 5 methods agree in sign, and span 1.4, or 41% of ωB97M-V's value. They share the structures and the model of the water, whose errors aren't in that spread.", "in_another_continuum": {"ωB97M-V in C-PCM": 6.3}}], "free_energy's_parts_kJ_per_mol": {"ωB97M-V energy in a vacuum": -188.3, "ωB97M-V SMD solvation": 154.0, "B3LYP-D4 nuclear motion, with spin and symmetry": 15.1, "total with no outer waters": -19.2, "ωB97M-V change to the model with outer waters": 4.8, "total with 12 outer waters": -14.4}, "species": [{"species": "[Ga(H₂O)₆]³⁺", "spin": "singlet", "coordination_number": 6, "shape": "octahedral", "bonds_to_the_centre": [{"donor": "H₂O", "B3LYP-D4_lengths_Å": [1.991, 1.992, 1.993, 1.997, 1.997, 1.997], "ωB97M-V_bond_orders": [0.4, 0.4, 0.4, 0.41, 0.41, 0.41]}], "ωB97M-V_charges_e": {"Ga": 1.45, "H₂O, on average": 0.26}, "most_positive_proton": {"on": "O", "ωB97M-V_charge_e": 0.459, "B3LYP-D4_bond_length_Å": 0.974}, "ωB97M-V_levels_eV": {"highest filled": -13.334, "lowest empty": 0.024}, "ωB97M-V_dipole_D": 5.44, "ωB97M-V_SMD_solvation_energy_kJ_per_mol": -2002.0, "CCSD_T1_diagnostic": 0.0099, "B3LYP-D4_zero_point_energy_kJ_per_mol": 399.4, "symmetry_number": 24, "searched": {"relaxations by the learned potential": 264, "constitutions ranked by DFT": 7, "forms that DFT began to relax": 4}, "its_clusters_with_outer_waters": [{"hydrogen_bonds_given_to_the_outer_waters": 12, "hydrogen_bonds_taken_from_them": 1, "ωB97M-V_charge_on_them_e": 1.03, "B3LYP-D4_bonds_to_the_centre_Å": {"H₂O": [1.981, 1.985, 1.989, 1.994, 2.031, 2.034]}, "ωB97M-V_chemical_potential_less_that_with_no_outer_waters_kJ_per_mol": -91.6}, {"hydrogen_bonds_given_to_the_outer_waters": 12, "hydrogen_bonds_taken_from_them": 2, "ωB97M-V_charge_on_them_e": 1.04, "B3LYP-D4_bonds_to_the_centre_Å": {"H₂O": [1.981, 1.982, 1.991, 1.997, 2.013, 2.026]}, "ωB97M-V_chemical_potential_less_that_with_no_outer_waters_kJ_per_mol": -92.7}, {"hydrogen_bonds_given_to_the_outer_waters": 12, "hydrogen_bonds_taken_from_them": 1, "ωB97M-V_charge_on_them_e": 1.04, "B3LYP-D4_bonds_to_the_centre_Å": {"H₂O": [1.988, 1.988, 1.991, 1.993, 2.008, 2.031]}, "ωB97M-V_chemical_potential_less_that_with_no_outer_waters_kJ_per_mol": -103.5}]}, {"species": "C₃H₄N₂", "spin": "singlet", "the_ligands'_movable_protons_are_on": {"ring N": 1}, "most_positive_proton": {"on": "N", "ωB97M-V_charge_e": 0.366, "B3LYP-D4_bond_length_Å": 1.018}, "ωB97M-V_most_negative_donor's_charge_e": -0.34, "ωB97M-V_levels_eV": {"highest filled": -9.419, "lowest empty": 1.356}, "ωB97M-V_dipole_D": 3.29, "ωB97M-V_SMD_solvation_energy_kJ_per_mol": -28.4, "CCSD_T1_diagnostic": 0.012, "B3LYP-D4_zero_point_energy_kJ_per_mol": 186.8, "symmetry_number": 1, "searched": {"relaxations by the learned potential": 132, "constitutions ranked by DFT": 1, "forms that DFT began to relax": 1}, "its_clusters_with_outer_waters": [{"hydrogen_bonds_given_to_the_outer_waters": 1, "hydrogen_bonds_taken_from_them": 2, "ωB97M-V_charge_on_them_e": -0.06, "ωB97M-V_chemical_potential_less_that_with_no_outer_waters_kJ_per_mol": 16.0}, {"hydrogen_bonds_given_to_the_outer_waters": 1, "hydrogen_bonds_taken_from_them": 2, "ωB97M-V_charge_on_them_e": -0.07, "ωB97M-V_chemical_potential_less_that_with_no_outer_waters_kJ_per_mol": 16.1}, {"hydrogen_bonds_given_to_the_outer_waters": 1, "hydrogen_bonds_taken_from_them": 2, "ωB97M-V_charge_on_them_e": -0.06, "ωB97M-V_chemical_potential_less_that_with_no_outer_waters_kJ_per_mol": 13.5}]}, {"species": "[Ga(C₃H₄N₂)(H₂O)₅]³⁺", "spin": "singlet", "coordination_number": 6, "shape": "octahedral", "opposite_each_other": ["H₂O and H₂O", "H₂O and H₂O", "H₂O and ring N of C₃H₄N₂"], "bonds_to_the_centre": [{"donor": "ring N of C₃H₄N₂", "B3LYP-D4_lengths_Å": [1.99], "ωB97M-V_bond_orders": [0.5]}, {"donor": "H₂O", "B3LYP-D4_lengths_Å": [2.001, 2.014, 2.014, 2.019, 2.021], "ωB97M-V_bond_orders": [0.4, 0.4, 0.39, 0.39, 0.38]}], "ωB97M-V_charges_e": {"Ga": 1.39, "C₃H₄N₂": 0.35, "H₂O, on average": 0.25}, "the_ligands'_movable_protons_are_on": {"ring N": 1}, "most_positive_proton": {"on": "O", "ωB97M-V_charge_e": 0.459, "B3LYP-D4_bond_length_Å": 0.974}, "ωB97M-V_levels_eV": {"highest filled": -10.309, "lowest empty": 0.139}, "ωB97M-V_dipole_D": 13.35, "ωB97M-V_SMD_solvation_energy_kJ_per_mol": -1845.6, "CCSD_T1_diagnostic": 0.0122, "B3LYP-D4_zero_point_energy_kJ_per_mol": 526.1, "symmetry_number": 4, "searched": {"relaxations by the learned potential": 528, "constitutions ranked by DFT": 13, "forms that DFT began to relax": 5}, "B3LYP-D4_harmonic_wavenumbers_cm⁻¹": "36 55 84 101 110 133 143 152 162 176 190 200 203 220 223 224 254 258 336 366 402 408 421 459 468 472 482 497 587 627 674 722 727 743 755 764 792 913 922 952 968 1061 1079 1140 1214 1292 1398 1449 1535 1563 1583 1589 1591 1600 1605 3271 3281 3289 3569 3706 3708 3711 3713 3717 3780 3781 3783 3786 3787", "B3LYP-D4_atoms_Å": "Ga 0.000 0.000 0.000; C -0.350 -0.104 -3.016; C 0.376 -0.450 -4.161; C 1.620 -0.867 -3.693; N 1.600 -0.763 -2.355; N 0.410 -0.301 -1.924; H -1.364 0.272 -2.915; H 0.042 -0.403 -5.194; H 2.508 -1.226 -4.210; O 1.851 -0.633 0.507; O -0.368 0.348 1.954; O -1.845 0.659 -0.407; O 0.652 1.904 -0.082; O -0.745 -1.856 0.233; H 2.338 -0.981 -1.685; H 2.431 0.007 0.958; H 1.916 -1.474 0.994; H -1.293 0.268 2.250; H 0.179 -0.134 2.600; H -2.591 0.113 -0.099; H -2.048 1.582 -0.175; H 1.359 2.119 -0.716; H 0.882 2.335 0.760; H -0.430 -2.557 -0.366; H -0.734 -2.226 1.134", "its_clusters_with_outer_waters": [{"hydrogen_bonds_given_to_the_outer_waters": 11, "hydrogen_bonds_taken_from_them": 0, "ωB97M-V_charge_on_them_e": 0.93, "B3LYP-D4_bonds_to_the_centre_Å": {"ring N of C₃H₄N₂": [2.035], "H₂O": [1.978, 1.999, 2.017, 2.018, 2.038]}, "ωB97M-V_chemical_potential_less_that_with_no_outer_waters_kJ_per_mol": -84.9}], "the_first_cluster's_B3LYP-D4_atoms_Å": "Ga 0.000 0.000 0.000; C 0.542 0.974 -2.834; C 1.125 0.571 -4.043; C 1.522 -0.747 -3.826; N 1.189 -1.068 -2.565; N 0.586 -0.035 -1.949; H 0.102 1.928 -2.556; H 1.243 1.157 -4.951; H 2.010 -1.472 -4.475; O 1.785 -0.851 0.492; O -0.452 0.101 1.964; O -1.737 0.835 -0.445; O 0.799 1.847 0.133; O -0.797 -1.830 -0.120; H 1.274 -1.987 -2.093; H 2.547 -0.236 0.357; H 1.809 -1.178 1.430; H -1.419 0.001 2.192; H 0.057 -0.552 2.508; H -2.543 0.254 -0.363; H -1.950 1.677 0.067; H 1.782 1.833 0.032; H 0.588 2.363 0.964; H -0.186 -2.546 -0.455; H -1.235 -2.189 0.702; O 1.122 5.791 2.284; H 2.055 5.839 2.546; H 0.667 6.398 2.889; O -2.285 3.031 0.893; H -3.033 2.899 1.496; H -1.502 3.178 1.475; O 2.753 -4.274 0.696; H 3.397 -3.567 0.859; H 2.222 -4.331 1.523; O -3.995 -3.251 -0.047; H -3.571 -3.654 -0.820; H -3.331 -3.319 0.673; O 0.091 3.286 2.237; H 0.482 4.196 2.310; H 0.182 2.875 3.110; O -3.983 -0.541 -0.037; H -4.038 -1.528 -0.144; H -4.789 -0.173 -0.428; O 3.436 1.218 -0.150; H 4.138 1.569 0.422; H 3.809 1.213 -1.046; O -2.119 -2.843 1.967; H -2.478 -2.041 2.410; H -1.649 -3.349 2.647; O 1.316 -1.645 3.004; H 1.877 -1.402 3.757; H 1.190 -2.624 3.053; O -3.022 -0.322 2.504; H -3.541 -0.282 1.664; H -3.542 0.129 3.185; O 1.091 -4.374 2.934; H 0.240 -4.783 2.710; H 1.408 -4.859 3.713; O 0.976 -3.493 -1.159; H 0.689 -4.278 -1.649; H 1.656 -3.802 -0.498"}], "run_times": ["a search by a learned potential (OrbMol-v2, with a cheap continuum), with single points by B3LYP-D4 in C-PCM water in PySCF, 4 runs (3 to 25 atoms): 18 to 666 s each on 8 vCPUs (AMD EPYC).", "relaxation of the likeliest forms by B3LYP-D4 in C-PCM water, in PySCF, 2 runs (19 to 25 atoms): 287 to 453 s each on 8 vCPUs (AMD EPYC).", "a search by a learned potential (OrbMol-v2, with a cheap continuum), with single points and forces by B3LYP-D4 in C-PCM water in PySCF, 3 runs (22 to 28 atoms): 124 to 645 s each on 8 vCPUs (AMD EPYC, Intel Xeon).", "relaxation of the likeliest forms by B3LYP-D4 in C-PCM water, in PySCF, 2 runs (3 to 9 atoms): 17 to 26 s each on 4 vCPUs (AMD EPYC).", "vibrations by B3LYP-D4 in C-PCM water, in PySCF, 2 runs (3 to 9 atoms): 5 to 80 s each on 4 vCPUs (AMD EPYC, Intel Xeon).", "def2-TZVPD single points in PySCF, in four functionals in SMD water, and in ωB97M-V also in C-PCM and a vacuum, 8 runs (3 to 25 atoms): 11 to 870 s each on 4 vCPUs (AMD EPYC, Intel Xeon).", "vibrations by B3LYP-D4 in C-PCM water, in PySCF, 2 runs (19 to 25 atoms): 291 to 594 s each on 16 vCPUs (AMD EPYC, Intel Xeon).", "a search of outer waters by a learned potential (OrbMol-v2, with a cheap continuum), 7 runs (45 to 61 atoms): 715 to 1,462 s each on 32 vCPUs (AMD EPYC, Intel Xeon).", "relaxation with outer waters by B3LYP-D4 in C-PCM water, in PySCF, 7 runs (45 to 61 atoms): 387 to 1,315 s each on 16 vCPUs (AMD EPYC, Intel Xeon).", "vibrations with outer waters by B3LYP-D4 in C-PCM water, in PySCF, 12 runs (45 to 61 atoms): 1,292 to 2,632 s each on 32 vCPUs (AMD EPYC, Intel Xeon).", "def2-TZVPD single points in PySCF, in three functionals in SMD water, 6 runs (45 to 55 atoms): 629 to 1,044 s each on 16 vCPUs (AMD EPYC).", "def2-TZVPD single points in PySCF, in three functionals in SMD water (61 atoms): 1,209 s on 32 vCPUs (AMD EPYC)."]}